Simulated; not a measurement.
{"formula": "YAl2Sn", "space_group": "P4/mmm", "property": "orbital make-up of the electronic states", "method": {"name": "r²SCAN, with Löwdin's projections of the states", "program": "our DFT code", "known_error": "In our tests on 61 crystals, our DFT code and VASP agreed within 0.05 eV on a centre and 1 point on a share nine times in ten, but another choice of orbitals often changes a share by 10 to 60% of itself, and typically moves a centre by 0.1 eV, or by 0.3 for an early metal's d and 0.7 for a metal's p."}, "notes": ["Our DFT code projects the states on free atoms' orbitals, made orthogonal by Löwdin's method, and our own script averages over energy, so counts and shares are approximate.", "A shell's centre is the mean energy of the middle 80% of its filled states, over all its element's atoms, and its marks are the means around their 10% and 90% points. Its count includes its share of the bonds, so a formally empty shell has one too.", "Energies are from the Fermi level, and states are counted down to −17 eV. A shell may have gaps between its marks, so its centre is a mean and needn't be a level. Weight in a distant band can pull a mark far out, and the centre too.", "Densities of states are of both spins, and are converged to about 5%, except beside narrow peaks and in dips. Those at the Fermi level are averaged over about 0.1 eV, so beside a steep edge they take in its tail.", "The rest of the states lies in shells that aren't named, such as most elements' outer s, or in no orbital, as between the atoms. Most metals' empty p shells aren't projected on, so their neighbours' counts and shares take in part of that weight.", "The d shell of Y is wide enough to take in part of the neighbours' states, so its weight in the filled states and at the Fermi level can be too high.", "These states are calculated without spin–orbit coupling, which would split Sn 5p."], "values": {"filled_shells": {"Y 4d": {"electrons_per_atom": 2.5, "centre_eV": -2.77, "lower_mark_eV": -6.5, "upper_mark_eV": -0.6}, "Al 3p": {"electrons_per_atom": 1.9, "centre_eV": -3.52, "lower_mark_eV": -8.3, "upper_mark_eV": -0.8}, "Sn 5s": {"electrons_per_atom": 1.3, "centre_eV": -7.78, "lower_mark_eV": -9.9, "upper_mark_eV": -2.7}, "Sn 5p": {"electrons_per_atom": 2.6, "centre_eV": -3.55, "lower_mark_eV": -6.7, "upper_mark_eV": -1.1}}, "states_at_the_fermi_level_per_eV_per_atom": 0.48, "mean_states_per_eV_per_atom_in_ranges_from_the_fermi_level": {"−1.5 to 0 eV": 0.36, "−0.3 to 0 eV": 0.35, "0 to 0.3 eV": 0.55, "0 to 1.5 eV": 0.45}, "shares_at_the_fermi_level_percent": {"Al 3p": 33, "Y 4d": 27, "Sn 5p": 16, "Sn 5s": 6, "the rest": 18}, "states_at_the_fermi_level_per_eV_per_atom_of_its_element": {"Y 4d": 0.52, "Al 3p": 0.32, "Sn 5s": 0.11, "Sn 5p": 0.31}}, "structure": {"cell": {"a": 4.409, "c": 4.392}, "sites": [["Y", "1a", 0, 0, 0], ["Al", "2e", 0, 0.5, 0.5], ["Sn", "1c", 0.5, 0.5, 0]], "relaxed_in": "r²SCAN", "starting_structure": "a calculated one from the Alexandria database"}, "ground_state": {"method": "r²SCAN", "program": "our DFT code", "energy_above_hull_meV_per_atom": 94, "magnetic_order": "none"}, "notes_on_the_results": {"notes": ["Within 1.5 eV of the Fermi level the density of states, per eV and atom and averaged over about 0.1 eV, is highest (0.56) at +0.15 eV. Within 1.5 eV of the Fermi level it is lowest (0.29) at −1.40 eV."]}, "run_times": {"this_property": ["Our DFT code, r²SCAN single point with density of states (4 atoms, 8×8×8 k-mesh, 15×15×15 k-mesh for the density of states): 10 s on 4 vCPUs (AMD EPYC)."]}}